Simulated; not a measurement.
{"formula": "Sr2BiAlTe5", "space_group": "Cmc2_1", "property": "refractive index and optical absorption", "method": {"name": "r²SCAN+rVV10 by independent particles, moved to HSE06's gap, without excitons, local fields, phonons or spin–orbit coupling", "program": "dft", "known_error": "In our tests on 54 crystals with direct gaps over 1.2 eV, it missed the refractive index measured below the gap by 3% on average, while Abbe numbers were about a quarter too high, and absorption near the edge was often only half the measured."}, "notes": ["If p, d or f levels of Bi and Te form a band edge, spin–orbit coupling mixes them, which can brighten a weak or forbidden transition, though not one that parity forbids, and can shrink the spread between polarisations.", "The onsets share the error of HSE06's gap. In our tests on 56 compounds of Tl, Pb or Bi, HSE06 without spin–orbit coupling missed the measured gap by 0.5 eV on average, and was usually too wide.", "The remaining notes are on the crystal's structure and ground state.", "Without spin–orbit coupling, the gap in r²SCAN+rVV10 of a compound of Pb, Bi or Po can be far wider than the real one, as it is in PbTe and Bi₂Te₃.", "With spin–orbit coupling a gap in r²SCAN+rVV10 is usually too narrow, so it needn't be nearer the real one than the gap without."], "caution": "Some of these results are doubtful; see the notes after them.", "values": {"refractive_index_at_long_wavelengths": 3.09, "electronic_permittivity": 9.55, "refractive_index_at_589_nm": 3.88, "refractive_index_at_589_nm_by_polarisation": {"along a": 4.05, "along b": 3.75, "along c": 3.83}, "birefringence_at_long_wavelengths": 0.084, "birefringence_at_589_nm": 0.303, "abbe_number": null, "onset_of_direct_absorption_at_1_per_μm_eV": 2.01, "onset_above_band_gap_eV": 0.26, "onset_of_direct_absorption_at_10_per_μm_eV": 2.42, "direct_absorption_at_589_nm_per_μm": 1.8, "efficiency_of_an_ideal_solar_cell_0.5_μm_thick_by_direct_absorption_percent": 19.7}, "structure": {"cell": {"a": 4.393, "b": 19.817, "c": 13.879}, "sites": [["Sr", "4a", 0, 0.1132, 0], ["Sr", "4a", 0, 0.1248, 0.356], ["Bi", "4a", 0, 0.2058, 0.6531], ["Al", "4a", 0, 0.4417, 0.2587], ["Te", "4a", 0, 0.0371, 0.6514], ["Te", "4a", 0, 0.2856, 0.9996], ["Te", "4a", 0, 0.3151, 0.3192], ["Te", "4a", 0, 0.3555, 0.6765], ["Te", "4a", 0, 0.4943, 0.9198]], "relaxed_in": "r²SCAN+rVV10", "starting_structure": "a calculated one from the Alexandria database"}, "ground_state": {"method": "r²SCAN+rVV10", "program": "dft", "energy_above_hull_meV_per_atom": 17, "magnetic_order": "none"}, "notes_on_the_results": {"notes": ["Every transition is moved up by 0.27 eV, which makes the least direct gap 1.86 eV, as in HSE06. The band gap in HSE06 is 1.76 eV, and without phonons nothing is absorbed between the two.", "The transition across r²SCAN+rVV10's least direct gap, at Γ, is weak: its Kane energy 2|p|²/m is 0.61 eV, as a mean over polarisations (0.00 along a, 1.8 along b and 0.00 along c). The first transition at that point whose mean Kane energy is 1 eV or more lies 0.12 eV higher.", "Some polarisation reaches 1 per μm at 1.94 eV, and at 2.12 eV all of them do, a spread of 0.18 eV. By axis, it is first reached at 2.12 eV along a, 1.94 eV along b and 2.01 eV along c.", "Up to 9 eV, the mean ε₂, smoothed by 0.1 eV, has a peak of 16 at 3.2 eV.", "Light of 589 nm lies above the direct gap, so the index there is the real part of a complex one, which we haven't tested and which can change fast with the wavelength. The mean index rises by 1.0008 from 656 to 486 nm, for an Abbe number of 2.9, which doesn't count, since the crystal absorbs at or near those wavelengths.", "Sunlight (AM1.5G) offers 20.9 mA/cm² above the band gap of 1.76 eV, of which a film 500 nm thick on a mirror, with no reflection at its front, absorbs 14.8 by direct transitions. With only the radiative loss of a perfect absorber with that gap, a film's efficiency would be 19.7%.", "Spin–orbit coupling, which is left out, narrows the least direct gap by 0.49 eV, and may move the onsets by as much. The absorption at 589 nm could then be much stronger. A solar cell's efficiency could be far from this one."]}, "run_times": {"this_property": ["HSE06 single point with band energies (18 atoms, 20 k-points, bands at 5 k-points): 39 s on 32 vCPUs (AMD EPYC).", "r²SCAN+rVV10 single point with independent-particle optics (18 atoms, 40 k-points, 20-point k-mesh for the optics, 242 bands, k·p interpolation between the k-points): 3.5 min on 4 vCPUs (AMD EPYC).", "r²SCAN+rVV10 single point with independent-particle optics (18 atoms, 40 k-points, 1 k-point for the optics, 56 empty bands): 1.8 min on 4 vCPUs (AMD EPYC).", "Together these used 42 vCPU-minutes."]}}